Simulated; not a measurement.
{"formula": "Pr3OsI3", "space_group": "P2_1/m", "property": "orbital make-up of the electronic states", "method": {"name": "r²SCAN+rVV10, with Löwdin's projections of the states", "program": "our DFT code", "known_error": "In our tests on 61 crystals, our DFT code and VASP agreed within 0.05 eV on a centre and 1 point on a share nine times in ten, but another choice of orbitals often changes a share by 10 to 60% of itself, and typically moves a centre by 0.1 eV, or by 0.3 for an early metal's d and 0.7 for a metal's p."}, "notes": ["Our DFT code projects the states on free atoms' orbitals, made orthogonal by Löwdin's method, and our own script averages over energy, so counts and shares are approximate.", "A shell's centre is the mean energy of the middle 80% of its filled states, over all its element's atoms, and its marks are the means around their 10% and 90% points. Its count includes its share of the bonds, so a formally empty shell has one too.", "Energies are from the valence-band top, and states are counted down to −12 eV, or −17 for Pr 5d and I 5p. A shell may have gaps between its marks, so its centre is a mean and needn't be a level. Weight in a distant band can pull a mark far out, and the centre too.", "The shares of the highest filled and the lowest empty state are means over any states that are degenerate with them. Those within 0.3 eV can differ, since a flatter band nearby can outweigh that state.", "The rest of the states lies in shells that aren't named, such as most elements' outer s, or in no orbital, as between the atoms. Most metals' empty p shells aren't projected on, so their neighbours' counts and shares take in part of that weight.", "The d shell of Pr is wide enough to take in part of the neighbours' states, so its weight in the filled states can be too high.", "These states are calculated without spin–orbit coupling, which would split I 5p and Os 5d.", "The remaining notes are on the crystal's structure and ground state.", "Pr is calculated as trivalent, with its 4f electrons held in the core, so their moment and levels are left out. Its PAW file is pslibrary's, regenerated with an added f projector that was set by agreement with VASP.", "The ground state's values with spin–orbit coupling are our DFT code's without it, plus the changes that VASP finds in r²SCAN, since our DFT code can't add it with our PAW files that hold 4f electrons in the core."], "caution": "The crystal's structure or ground state is in some doubt; see the notes after the results.", "values": {"filled_shells": {"Pr 5d": {"electrons_per_atom": 2.1, "centre_eV": -2.53, "lower_mark_eV": -5.9, "upper_mark_eV": -0.4}, "Os 5d": {"electrons_per_atom": 7.2, "centre_eV": -1.84, "lower_mark_eV": -2.7, "upper_mark_eV": -1.3}, "I 5p": {"electrons_per_atom": 5.3, "centre_eV": -4.3, "lower_mark_eV": -5.2, "upper_mark_eV": -3.4}}, "shares_within_0.3_eV_of_the_valence_band_top_percent": {"Pr 5d": 70, "I 5p": 6, "Os 5d": 5, "the rest": 20}, "shares_within_0.3_eV_of_the_conduction_band_bottom_percent": {"Pr 5d": 73, "I 5p": 6, "Os 5d": 4, "the rest": 17}, "shares_of_the_highest_filled_state_percent": {"Pr 5d": 75, "I 5p": 5, "Os 5d": 2, "the rest": 18}, "shares_of_the_lowest_empty_state_percent": {"Pr 5d": 78, "I 5p": 8, "Os 5d": 5, "the rest": 8}}, "structure": {"cell": {"a": 9.177, "b": 4.334, "c": 12.517, "beta": 93.31}, "sites": [["Pr", "2e", 0.1012, 0.25, 0.3867], ["Pr", "2e", 0.1163, 0.25, 0.8343], ["Pr", "2e", 0.6913, 0.25, 0.3811], ["Os", "2e", 0.1066, 0.25, 0.6193], ["I", "2e", 0.1405, 0.25, 0.1161], ["I", "2e", 0.6023, 0.25, 0.6365], ["I", "2e", 0.6272, 0.25, 0.1211]], "relaxed_in": "r²SCAN+rVV10", "starting_structure": "a calculated one from the Materials Project"}, "ground_state": {"method": "r²SCAN+rVV10", "program": "our DFT code", "energy_above_hull_meV_per_atom": 0, "magnetic_order_without_4f_moments": "none"}, "notes_on_the_results": {"notes": ["The remaining notes are on the crystal's structure and ground state.", "Learned potentials relaxed some other structures of this formula and put them higher, and DFT didn't calculate them, so one may still be lower.", "The ground state's band edges weren't searched for again with spin–orbit coupling, so its gap with that may be too wide.", "In r²SCAN+rVV10, a gap as narrow as this crystal's is often half the real one, or less."]}, "run_times": {"this_property": ["Our DFT code, r²SCAN+rVV10 single point with density of states (14 atoms, 84 k-points, 390-point k-mesh for the density of states): 68 s on 16 vCPUs (AMD EPYC)."]}}